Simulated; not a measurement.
{"formula": "Ca5LaS6", "space_group": "C2/m", "property": "relaxed structure and formation energy", "method": {"name": "r²SCAN", "program": "dft", "known_error": "On compounds other than oxides and halides in our tests, it missed measured formation enthalpies by 0.06 eV per atom and volumes by 1.6% on average. Its competing phases and elements may have used any of our builds. Put on one zero, their energies agreed within 0.13 meV per atom in nine of ten, but about one magnetic run in fifty ended in another state."}, "notes": ["A learned potential took the relaxation's first steps, and DFT finished it. No distortion of lower symmetry was looked for, except any that an order of spins or orbitals brings, so the crystal may be unstable against one.", "The hull is built from a list of measured and predicted phases of these elements, in the same method. Most of those were relaxed by a learned potential and then loosely by DFT, which in a few left the potential's cell as it was.", "The states at the Fermi level are averaged over about 0.1 eV.", "A label such as Ca1 counts that element's sites, in the structure's order.", "The formation energy is relative to fcc Ca, double hcp La and orthorhombic S₈.", "Our list of phases has no other structure of this formula, so none was compared."], "values": {"formation_energy_eV_per_atom": -2.417, "energy_above_hull_meV_per_atom": 40, "cohesive_energy_eV_per_atom": 5.09, "band_gap_eV": 0.0, "states_at_fermi_level_per_eV_per_atom": 0.2, "unenhanced_sommerfeld_coefficient_mJ_per_K2_per_mol_of_atoms": 0.48, "density_g_per_cm3": 3.13, "volume_Å3_per_atom": 23.49, "magnetic_order": "none", "dimensions_of_bonding": 3, "is_polar": false, "nearest_neighbours_Å": {"Ca–S": 2.83, "La–S": 2.9}, "neighbours": {"Ca1": "6 S (2 at 2.83 and 4 at 2.87 Å) [CaS₆ octahedron]", "Ca2": "6 S (2 at 2.83 and 4 at 2.87 Å) [CaS₆ octahedron]", "Ca3": "6 S at 2.86 Å [CaS₆ octahedron]", "La": "6 S at 2.90 Å [LaS₆ octahedron]", "S1": "5 Ca (1 at 2.83, 2 at 2.86 and 2 at 2.87 Å) and 1 La at 2.90 Å", "S2": "5 Ca (1 at 2.83, 2 at 2.86 and 2 at 2.87 Å) and 1 La at 2.90 Å"}, "lowest_mixture_of_other_formulas": [{"formula": "CaS", "space_group": "Fm-3m", "share_of_atoms": 0.833, "formation_energy_eV_per_atom": -2.461, "structure_is_from": "the Materials Project"}, {"formula": "LaS", "space_group": "Fm-3m", "share_of_atoms": 0.167, "formation_energy_eV_per_atom": -2.435, "structure_is_from": "the Materials Project"}], "energy_above_that_mixture_meV_per_atom": 40}, "structure": {"cell": {"a": 7.017, "b": 12.149, "c": 7.013, "beta": 109.46}, "sites": [["Ca", "2a", 0, 0, 0], ["Ca", "4g", 0, 0.3331, 0], ["Ca", "4h", 0, 0.1667, 0.5], ["La", "2d", 0, 0.5, 0.5], ["S", "4i", 0.2468, 0, 0.753], ["S", "8j", 0.247, 0.1688, 0.2477]], "relaxed_in": "r²SCAN", "before_relaxation": {"source": "a calculated one from the Alexandria database", "space_group": "C2/m", "cell": {"a": 7.031, "b": 12.178, "c": 7.033, "beta": 109.46}, "sites": [["Ca", "2a", 0, 0, 0], ["Ca", "4g", 0, 0.333, 0], ["Ca", "4h", 0, 0.1667, 0.5], ["La", "2d", 0, 0.5, 0.5], ["S", "4i", 0.2475, 0, 0.7524], ["S", "8j", 0.2477, 0.1683, 0.2482]]}}, "notes_on_the_results": {"notes": ["Through their 6 S, Ca1 and Ca2 each share edges with 10 Ca and 2 La, and corners with 4 Ca (Ca–S–Ca 179°) and 2 La. Through its 6 S, Ca3 shares edges with 9 Ca and 3 La, and corners with 6 Ca (Ca–S–Ca 179°). Through its 6 S, La shares edges with 12 Ca, and corners with 6 Ca.", "No lower state came from starting with parallel spins.", "Its Fermi level lies about 0.7 eV above a gap of about 2.6 eV, with 1 electron between them for every 12 atoms."]}, "run_times": {"relaxation_and_ground_state": ["The learned potential PET-MAD, first guess at the structure, which DFT may not use (12 atoms): 12 s on 4 vCPUs (AMD EPYC).", "r²SCAN single point, 2 runs (12 atoms): 12 s (32 k-points, spin-polarised) and 16 s (5×5×5 k-mesh, light settings) on 4 vCPUs (AMD EPYC).", "r²SCAN single point, 3 runs (12 atoms): from 6 s to 8 s (both of those: 5×5×5 k-mesh, spin-polarised, light settings) on 16 vCPUs (AMD EPYC), summing to 22 s.", "r²SCAN relaxation (12 atoms, 135 k-points, 4 steps): 13 s on 16 vCPUs (AMD EPYC).", "r²SCAN single point with band energies (12 atoms, 180 k-points, bands at 230 k-points): 22 s on 16 vCPUs (AMD EPYC).", "Together these used 18 vCPU-minutes."]}}